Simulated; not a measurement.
{"formula": "Ti0.875Hf0.125O2", "space_group": "Pbca", "property": "random alloy", "of": {"alloy": "Ti1-xHfxO2", "x": 0.125}, "method": {"name": "r²SCAN on a special quasirandom cell of 120 atoms, at 0 K and without the entropy of mixing; the gap is HSE06's without spin–orbit coupling, self-consistent on one k-point, plus what a dense mesh adds in the end members, and with degenerate band edges averaged", "program": "The DFT code, and icet 4.0 for the arrangement", "known_error": "In our tests on 25 oxides of early transition metals to which it gave 2 to 4 eV, HSE06 missed the measured gap, mostly an edge of absorption, by 0.4 eV on average, and was usually too wide; in 15 alloys, mostly of tetrahedral semiconductors, its bowing was 0.2 eV off on average."}, "notes": ["A point with no name holds a band edge of an end member, and in the alloy may lie on a valley's slope.", "In our tests two codes' mixing energies differed by up to 1.3 meV per atom, which here would be 0.04 eV in the interaction parameter.", "The distances are means over each shared site's 6 nearest atoms.", "The formation energy is relative to ω-Ti (lower in r²SCAN than its usual form), hcp Hf and O₂ molecules.", "The TiO₂ on the hull lies 14 meV per atom below its usual form, which is in space group P4_2/mnm (COD 9001681).", "Coordinates of k are in the reciprocal axes of the conventional cell."], "structure": {"cell": {"a": 5.185, "b": 9.275, "c": 5.495}, "sites": [[{"Ti": 0.875, "Hf": 0.125}, "8c", 0.1387, 0.1292, 0.0939], ["O", "8c", 0.0343, 0.7304, 0.1114], ["O", "8c", 0.1812, 0.5106, 0.3504]], "relaxed_in": "r²SCAN", "starting_structure": "one between the relaxed TiO2 and HfO2, both begun in the structure of TiO2, which is a measured one from the Crystallography Open Database"}, "values": {"band_gap_eV": 3.98, "band_gap_with_spin_orbit_eV": 3.98, "gap_type": "direct", "valence_top_at": "Γ", "conduction_bottom_at": "Γ", "gaps_to_the_conduction_edge_at_other_points_eV": {"near k = (0.32, 0.04, 0)": 4.11}, "bowing_at_this_x_eV": 1.45, "end_members_gaps_in_this_structure_eV": {"TiO2": 3.87, "HfO2": 6.04}, "mixing_energy_meV_per_atom": 9.2, "interaction_parameter_eV_per_shared_site": 0.253, "formation_energy_eV_per_atom": -3.367, "density_g_per_cm3": 4.84, "volume_Å3_per_atom": 11.01, "volume_above_vegards_law_percent": 0.1, "mean_nearest_neighbour_distances_Å": {"Ti–O": 1.97, "Hf–O": 2.06}}, "ground_state": {"method": "r²SCAN", "program": "dft", "energy_above_hull_meV_per_atom": 19}, "notes_on_the_results": {"notes": ["Among measured and predicted phases the hull is of TiO2 (I4_1/amd) and HfO2 (P2_1/c), and lies 10 meV per atom below the end members in this structure, from which the mixing energy is taken.", "The structure is the supercell's average, in TiO2's symmetry, and the atoms lie up to 0.19 Å from its sites. A learned potential took the relaxation's first steps, and DFT finished it."]}, "run_times": {"this_property": ["r²SCAN single point, 2 runs (24 atoms): 13 s (150 k-points) and 14 s (36 k-points, spin-polarised) on 4 vCPUs (AMD EPYC).", "r²SCAN relaxation (24 atoms, 36 k-points, 6 steps): 9 s on 16 vCPUs (AMD EPYC).", "r²SCAN single point with band energies (24 atoms, 36 k-points, bands at 70 k-points): 9 s on 16 vCPUs (AMD EPYC).", "r²SCAN single point with band energies (24 atoms, 36 k-points, bands at 4 k-points): 7 s on 4 vCPUs (AMD EPYC).", "The learned potential PET-MAD, first guess at the structure, which DFT may not use (24 atoms): 14 s on 4 vCPUs (AMD EPYC).", "r²SCAN single point, 4 runs (24 atoms): from 15 s (40 k-points) to 32 s (36 k-points, spin-polarised) on 4 vCPUs, summing to 1.7 min.", "r²SCAN relaxation, 2 runs: 12 s (24 atoms, 36 k-points, 5 steps) and 1.9 min (120 atoms, 2×2×2 k-mesh, 6 steps) on 16 vCPUs (Intel Xeon).", "r²SCAN single point with band energies, 2 runs: 26 s (120 atoms, 1 k-point, bands at 3 k-points) and 27 s (24 atoms, 36 k-points, bands at 72 k-points) on 16 vCPUs (Intel Xeon).", "r²SCAN single point with band energies, 3 runs (24 atoms): from 7 s (5 k-points, bands at 2 k-points) to 21 s (36 k-points, bands at 4 k-points) on 4 vCPUs, summing to 39 s.", "The learned potential PET-MAD, relaxations of the shaken end members, with the choice of their supercell (120 atoms): 39 s on 4 vCPUs (Intel Xeon).", "HSE06 single point with band energies, 4 runs (24 atoms, bands at 2 k-points): from 21 s to 56 s (both of those: 5 k-points) on 16 vCPUs, summing to 2.2 min.", "icet and the learned potential PET-MAD, search for a special quasirandom structure, and its relaxation to start DFT from (120 atoms): 52 s on 4 vCPUs (Intel Xeon).", "r²SCAN+SOC single point with band energies, 2 runs (24 atoms, 5 k-points, bands at 2 k-points): 16 to 32 s each on 4 vCPUs.", "HSE06 single point with unfolded bands (120 atoms, 1 k-point, bands at 2 k-points): 28 min on 16 vCPUs (Intel Xeon).", "Together these used 9.2 vCPU-hours.", "Its runs, timed or not, include those on its pure end members."]}}